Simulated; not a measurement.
{"material": "P6/mmm SrAg₅(11-21) on P-42₁c Pd₄S(100)", "family": "joints between two conductors", "design": {"substrate": "Pd4S", "film": "SrAg5", "fit": 1}, "method": "One abrupt interface between two stoichiometric slabs in vacuum, at 0 K, with the film strained to the substrate. Indices are on the axes of each space group's standard setting. Each crystal was relaxed beforehand in r²SCAN+rVV10 in VASP. The learned potential PET-MAD ranked its faces and endings, and with D3 chose the arrangement, and but for magnetic metals and some other magnets set the film's thinning and inner displacements and each slab's far face, which DFT holds as they are. r²SCAN+rVV10 in our DFT code (PAW, 480 eV, dipole correction) relaxed up to 6 Å on each side of the interface, and the same atoms of each slab alone, for up to three pairs of endings. The values are those of the pair with the highest work of separation less the cost of its two cuts, which is the potential's less what the bare slabs gain in DFT.", "check_against_measurements": {"summary": "The works were compared with published values for 30 pairs. The 6 pairs of solid elements, whose values rest on estimated surface energies, were 0.27 J/m² off (root mean square), but the 24 of a metal on a carbide, nitride or boride, mostly measured as liquid drops and then raised by 28% (the median by which the solid metals' calculated surface energies exceed their liquids' measured surface tensions), were 1.3 J/m² too high on average, and their differences hardly beat predicting none (1.15 against 1.26 J/m²). The work functions of 41 faces, nearly all of elements, were 0.31 eV off, and 0.11 eV too low on average. Works between other compounds, and the distance, are unchecked. About a fifth of the library was added after this comparison: most of its magnets, ordered alloys and semimetals, every crystal of over 24 atoms, and those with Pr, Nd or a noble gas.", "properties": {"work of separation": {"bar": "missed, with an error in a change of 1.18 J/m², against a bar of 0.45 and 1.44 for predicting no change", "least_change_taken_as_resolved": "1.45 J/m²"}, "contact potential": {"bar": "missed, with an error in a change of 0.41 eV, against a bar of 0.30 and 0.82 for predicting no change", "least_change_taken_as_resolved": "0.45 eV"}}}, "warnings": ["Nothing tests how far the two crystals would react in time, or whether this interface could be grown. Other faces, endings or oxygen contents can give very different values."], "caution": "Some of these results are doubtful; see the notes after them.", "substrate": {"formula": "Pd4S", "space_group": "P-42_1c", "lattice_lengths_A": [5.136, 5.136, 5.599], "face": "(100)", "cells_in_the_ending": 1, "outer_planes_before_relaxing": "Pd, Pd₂ at 0.5 Å, Pd at 1.1 Å, S at 1.8 Å", "on_the_relaxed_bare_face": "each element's outermost atom lies at a depth of 0.0 Å for Pd and 1.3 Å for S", "bare_work_function_eV": 4.91}, "film": {"formula": "SrAg5", "space_group": "P6/mmm", "lattice_lengths_A": [5.697, 5.697, 4.548], "face": "(11-21)", "cells_in_the_ending": 1, "outer_planes_before_relaxing": "SrAg₄, Ag at 1.2 Å, SrAg₄ at 2.4 Å", "on_the_relaxed_bare_face": "each element's outermost atom lies at a depth of 0.0 Å for Ag and 0.0 Å for Sr", "note": "The lattice lengths are the unstrained crystal's, and the bare levels the strained film's.", "bare_work_function_eV": 3.56}, "fit": "1 cell of SrAg₅(11-21) on 2 of Pd₄S(100), with [1-213] along [011], in 57.5 Å² and 80 atoms; the film is strained by +4.3% and +4.1% in the plane and −3.5% along its normal", "values": {"work_of_separation_J_per_m2": 2.78, "shortest_distance_across_A": 2.67, "contact_potential_eV": -1.35}, "standard_errors": {}, "definitions": {"work_of_separation_J_per_m2": "The energy to part the interface into two relaxed slabs, with the film still strained.", "shortest_distance_across_A": "The shortest distance between an atom of the substrate and one of the film.", "contact_potential_eV": "The film's work function less the substrate's, on the bare faces that join."}, "search": ["the learned potential PET-MAD, with D3's dispersion, relaxed 64 placings of 4 pairs of endings, and has a work of separation of 2.80 J/m² for this one", "Pd₄S ends, before relaxing and in one cell of its face, in Pd, Pd₂ at 0.5 Å, Pd at 1.1 Å, S at 1.8 Å", "SrAg₅ ends, before relaxing and in one cell of its face, in SrAg₄, Ag at 1.2 Å, SrAg₄ at 2.4 Å"], "other_endings": ["in the same DFT with SrAg₅ ending in Ag, SrAg₄ at 1.2 Å, Ag at 2.4 Å, which ranks 0.26 J/m² behind: contact potential −1.23 eV and work of separation 2.52 J/m², with a bare work function of 3.68 eV for SrAg₅ and Ag–Pd nearest across (its joined cell's furthest atom, of Ag, moved 1.16 Å; less sure, for a slab that may have changed form)", "in the same DFT with Pd₄S ending in S, Pd at 0.8 Å, Pd₂ at 1.3 Å, Pd at 1.8 Å, which ranks 0.53 J/m² behind: contact potential −1.82 eV and work of separation 2.22 J/m², with a bare work function of 5.39 eV for Pd₄S and Ag–Pd nearest across (its joined cell's furthest atom, of Sr, moved 0.35 Å; less sure, for a slab that may have changed form)"], "bonding": "shortest distance across 2.67 Å (Ag–Pd, the film's atom first); contacts within 1.17 times their covalent radii and 0.7 Å of both atoms' shortest: Ag–Pd 29.6 per nm² at 2.67–3.11 Å, Sr–Pd 7.0 per nm² at 2.71–3.41 Å", "structure": {"cell_A": [[5.136, 5.599, 0.0], [-5.136, 5.599, 0.0], [0.0, 0.0, 38.4]], "symbols": "S Pd Pd Pd Pd S Pd Pd Pd Pd S Pd Pd Pd Pd S Pd Pd Pd Pd S Pd Pd Pd Pd S Pd Pd Pd Pd S Pd Pd Pd Pd S Pd Pd Pd Pd S Pd Pd Pd Pd S Pd Pd Pd Pd Ag Sr Ag Ag Ag Ag Ag Sr Ag Ag Ag Ag Ag Sr Ag Ag Ag Ag Ag Sr Ag Ag Ag Ag Ag Sr Ag Ag Ag Ag", "substrate_atoms": 50, "positions_from_the_learned_potential_A": [[2.71, 3.04, 7.46], [3.87, 4.87, 8.34], [-0.65, 7.69, 8.56], [-3.21, 6.82, 8.74], [1.31, 4.01, 9.01], [0.15, 0.28, 9.88], [-1.59, 9.26, 10.71], [-1.74, 6.45, 11.14], [0.8, 2.11, 11.3], [1.08, 4.85, 11.73], [-2.54, 8.41, 12.57], [3.94, 4.72, 13.26], [-0.76, 7.52, 13.69], [-3.33, 6.48, 13.88], [1.34, 3.73, 14.27], [5.13, 5.59, 15.03], [-1.73, 8.72, 16.01], [-1.91, 5.89, 16.18], [0.78, 1.74, 16.35], [0.7, 4.44, 16.89], [2.25, 2.8, 17.94], [3.64, 4.53, 18.62], [-0.94, 7.28, 18.59], [-3.7, 6.45, 18.96], [0.91, 3.71, 19.58], [-2.42, 3.04, 7.46], [-1.26, 4.87, 8.34], [-0.65, 2.09, 8.56], [1.92, 6.82, 8.74], [1.31, 9.61, 9.01], [0.15, 5.88, 9.88], [-1.59, 3.66, 10.71], [3.39, 6.45, 11.14], [0.8, 7.71, 11.3], [-4.06, 4.85, 11.73], [-2.54, 2.81, 12.57], [-1.19, 4.72, 13.26], [-0.76, 1.92, 13.69], [1.81, 6.48, 13.88], [1.33, 9.35, 14.27], [0.0, 5.6, 15.01], [-1.75, 3.09, 16.0], [3.19, 5.88, 16.2], [0.71, 7.42, 16.27], [0.8, 10.14, 16.99], [2.18, 8.48, 17.92], [-1.54, 4.6, 18.62], [-1.02, 1.75, 18.52], [1.56, 6.3, 18.6], [1.03, 9.31, 19.8], [1.13, 7.34, 30.94], [-4.0, 5.02, 30.1], [2.81, 5.26, 30.15], [-0.55, 5.26, 30.15], [-1.48, 2.43, 30.16], [-1.4, 8.03, 30.16], [1.13, 3.15, 29.1], [1.14, 6.76, 27.81], [-2.33, 6.76, 27.87], [-0.54, 1.16, 27.87], [-1.45, 9.58, 27.86], [-1.42, 3.98, 27.86], [-4.0, 4.73, 26.69], [1.13, 2.73, 25.56], [-2.29, 2.73, 25.55], [-0.58, 8.33, 25.55], [-1.43, 5.53, 25.55], [3.7, 5.53, 25.56], [1.13, 6.29, 24.48], [1.09, 9.9, 23.18], [2.78, 4.31, 23.23], [-0.58, 4.28, 23.22], [3.75, 7.07, 23.25], [-1.54, 7.12, 23.31], [1.12, 2.25, 21.97], [1.05, 6.29, 21.26], [-2.18, 5.75, 21.04], [4.56, 5.82, 20.86], [-1.45, 8.66, 20.96], [-1.5, 3.02, 20.94]], "relaxed_positions_A": [[2.71, 3.04, 7.46], [3.87, 4.87, 8.34], [-0.65, 7.69, 8.56], [-3.21, 6.82, 8.74], [1.31, 4.01, 9.01], [0.15, 0.28, 9.88], [-1.59, 9.26, 10.71], [-1.74, 6.45, 11.14], [0.8, 2.11, 11.3], [1.08, 4.85, 11.73], [-2.54, 8.41, 12.57], [3.94, 4.72, 13.26], [-0.76, 7.52, 13.69], [-3.33, 6.48, 13.88], [1.35, 3.72, 14.27], [5.13, 5.59, 15.02], [-1.68, 8.79, 15.98], [-1.9, 5.96, 16.21], [0.77, 1.76, 16.36], [0.77, 4.47, 16.89], [2.25, 2.84, 17.88], [3.68, 4.57, 18.6], [-0.95, 7.33, 18.59], [-3.71, 6.49, 18.94], [0.96, 3.71, 19.59], [-2.42, 3.04, 7.46], [-1.26, 4.87, 8.34], [-0.65, 2.09, 8.56], [1.92, 6.82, 8.74], [1.31, 9.61, 9.01], [0.15, 5.88, 9.88], [-1.59, 3.66, 10.71], [3.39, 6.45, 11.14], [0.8, 7.71, 11.3], [-4.06, 4.85, 11.73], [-2.54, 2.81, 12.57], [-1.19, 4.72, 13.26], [-0.76, 1.92, 13.69], [1.81, 6.48, 13.88], [1.35, 9.34, 14.28], [0.0, 5.59, 15.01], [-1.69, 3.15, 16.01], [3.21, 5.96, 16.21], [0.73, 7.45, 16.28], [0.83, 10.17, 16.98], [2.18, 8.52, 17.91], [-1.48, 4.62, 18.6], [-1.03, 1.8, 18.53], [1.55, 6.35, 18.59], [1.06, 9.36, 19.82], [1.14, 7.32, 30.94], [-3.99, 5.0, 30.09], [2.82, 5.25, 30.14], [-0.54, 5.25, 30.14], [-1.47, 2.42, 30.16], [-1.38, 8.02, 30.16], [1.14, 3.14, 29.09], [1.15, 6.75, 27.8], [-2.32, 6.75, 27.87], [-0.52, 1.15, 27.87], [-1.44, 9.56, 27.86], [-1.4, 3.96, 27.86], [-3.99, 4.72, 26.69], [1.15, 2.72, 25.55], [-2.28, 2.72, 25.55], [-0.56, 8.32, 25.55], [-1.42, 5.52, 25.55], [3.71, 5.52, 25.55], [1.14, 6.26, 24.51], [1.11, 9.94, 23.17], [2.81, 4.3, 23.23], [-0.57, 4.3, 23.21], [3.76, 7.08, 23.25], [-1.5, 7.12, 23.29], [1.14, 2.26, 21.98], [1.11, 6.33, 21.26], [-2.14, 5.79, 20.99], [4.57, 5.86, 20.85], [-1.44, 8.68, 20.94], [-1.47, 3.05, 20.94]], "largest_force_eV_per_A": 0.021}, "notes_on_the_results": {"warnings": ["In the joined cell, through much of the slab of Pd₄S, some distances between neighbours have changed by about 0.4 Å beyond any strain, so it may no longer have the structure that is named."]}, "run_times": ["structure search with the learned potential PET-MAD and D3 (80 atoms): 240 s on 16 vCPUs (AMD EPYC).", "r²SCAN+rVV10 relaxation of a slab in our DFT code, 7 runs (30 to 80 atoms): 35 to 283 s each on 16 vCPUs (Intel Xeon).", "r²SCAN+rVV10 single point of a slab in our DFT code, 7 runs (30 to 80 atoms): 54 to 272 s each on 16 vCPUs (Intel Xeon)."]}